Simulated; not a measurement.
{"material": "amorphous Zn₇₄Si₁₄W₁₂ oxide", "nominal_atomic_percent": {"O": 57.98, "Si": 5.88, "W": 5.04, "Zn": 31.09}, "how_its_cells_were_made": "The learned potential PET-MAD-S 1.6 cooled 6 melts of about 100 atoms (starting temperature 2300 to 2600 K) at 50 to 57 K/ps, with its pressure corrected to DFT's, to 45% of their starting temperature, and then to 300 K in a few ps. VASP, in r²SCAN+rVV10 without spin, then relaxed each glass's atoms and volume at 0 K. Springs kept the hot anions from pairing. So fast a quench leaves more disorder than a real glass has, and the composition may really crystallise or unmix.", "cell": "Number 4 of 6. One cell's values scatter about the glass's.", "atoms_in_the_cell": {"O": 58, "Si": 6, "W": 5, "Zn": 31}, "structure": {"method": "A learned potential's quench, last relaxed in r²SCAN+rVV10 by our DFT code.", "cubic_cell_side_angstrom": 10.758, "positions_angstrom": {"O": [[1.31, 6.15, 10.42], [8.3, 9.84, 0.34], [0.76, 9.14, 0.92], [9.4, 1.05, 1.57], [8.05, 1.87, 6.67], [3.4, 3.17, 6.35], [4.32, 9.2, 4.33], [4.89, 3.42, 0.95], [10.03, 6.72, 6.52], [3.87, 5.94, 0.5], [9.68, 9.03, 3.55], [2.96, 4.66, 9.02], [10.72, 0.19, 9.51], [5.79, 8.18, 1.18], [1.76, 5.15, 5.68], [6.17, 2.75, 8.61], [3.29, 9.19, 1.37], [10.41, 5.81, 4.02], [9.48, 0.7, 4.84], [0.52, 3.11, 10.74], [1.97, 4.16, 2.24], [7.22, 10.62, 2.7], [3.41, 7.44, 9.29], [9.9, 10.03, 6.99], [8.96, 5.1, 10.15], [7.92, 5.18, 7.65], [7.19, 9.97, 5.47], [2.84, 0.91, 4.99], [2.55, 10.32, 9.1], [7.66, 10.39, 8.15], [5.38, 1.75, 5.38], [1.7, 7.34, 2.63], [6.36, 7.19, 6.94], [6.83, 5.41, 1.46], [3.91, 1.73, 9.91], [1.77, 1.36, 1.28], [4.8, 9.08, 6.97], [8.81, 2.33, 9.16], [1.69, 9.18, 6.71], [3.99, 0.86, 7.41], [9.94, 3.85, 2.12], [0.69, 1.88, 3.4], [5.72, 4.68, 6.3], [6.52, 7.68, 4.25], [4.01, 6.77, 5.5], [4.58, 0.68, 2.47], [6.56, 3.08, 3.19], [0.77, 1.91, 7.05], [5.66, 5.38, 8.92], [10.02, 8.0, 9.01], [9.33, 7.1, 1.33], [5.09, 10.15, 9.49], [6.91, 1.29, 0.46], [9.9, 3.67, 5.6], [4.39, 5.02, 3.34], [7.15, 7.6, 9.63], [0.2, 4.5, 7.83], [1.62, 9.91, 3.29]], "Si": [[6.38, 5.63, 7.45], [3.87, 1.65, 6.0], [7.95, 0.34, 1.3], [3.93, 0.42, 8.96], [2.87, 6.01, 9.94], [1.88, 8.85, 2.06]], "W": [[10.73, 5.29, 5.68], [0.74, 2.98, 1.84], [8.47, 0.16, 6.27], [5.23, 8.03, 5.48], [5.67, 4.28, 2.28]], "Zn": [[3.9, 4.81, 5.42], [3.08, 8.64, 7.88], [0.96, 0.16, 7.8], [7.7, 8.06, 0.76], [4.38, 8.66, 10.62], [4.95, 1.4, 0.75], [0.04, 8.28, 7.21], [9.96, 1.67, 10.48], [10.39, 7.4, 2.98], [10.76, 7.6, 0.01], [2.49, 9.72, 5.05], [2.69, 0.89, 2.97], [1.44, 10.75, 10.73], [6.05, 1.15, 3.68], [7.69, 3.93, 9.24], [9.81, 2.88, 7.6], [4.57, 3.59, 9.27], [0.09, 4.74, 9.72], [5.81, 6.44, 10.59], [7.85, 8.97, 3.78], [7.13, 1.17, 9.22], [10.36, 0.02, 3.08], [8.68, 6.6, 8.81], [6.35, 8.9, 8.37], [2.86, 5.88, 2.2], [4.99, 9.44, 2.45], [9.19, 9.75, 9.33], [0.24, 2.03, 5.22], [6.37, 2.89, 6.65], [8.91, 5.22, 1.3], [1.91, 3.66, 7.52]]}}, "density": {"method": "The volume that VASP's r²SCAN+rVV10 gave after the learned potential's quench.", "known_error": "It was 4% from the measured density (root mean square) in 45 oxide glasses and dense films.", "g_per_cm3": 5.39}, "thermal_conductivity": {"method": "Calculated by the harmonic theory of Allen and Feldman, in r²SCAN+rVV10 without spin, by our plane-wave PAW DFT code. That relaxed the cell's atoms again at its volume, to 0.003 eV/Å, and found its force constants by perturbation theory, at 500 eV and Γ. They were interpolated to 4×4×4 wavevectors, with the long-ranged forces of the Born charges. A mode's diffusivity sums its couplings to the others by the heat flux, and we gave that sum's delta function a Gaussian's standard deviation of 1 meV, which is four spacings of the lower half of the modes. The modes have Bose–Einstein statistics, and the structure is frozen at every temperature. Anharmonicity, the long free paths of sound waves, any electrons' heat and a film's interfaces are left out.", "known_error": "It usually reads low, and it failed its check on films. For about 55 bulk oxide glasses at room temperature, it gave a median 0.8 of the measured value, and 0.65 to 1.1 for eight in ten. About a quarter of those were measured as diffusivities, which we multiplied by our own heat capacities. For 19 oxide and nitride films the median was 0.8 too, but that range was 0.5 to 1.6, and it predicted the changes between one laboratory's films no better than assuming none. In–Zn and In–Ga–Zn oxides read 0.45 to 0.75, and no oxide of Hf or Zr could be checked. Other temperatures are nearly unchecked, and the cold values can be much lower still, as Si₃N₄'s was at 100 K.", "at_300_k_w_per_m_k": 0.634, "along_x_y_and_z_at_300_k_w_per_m_k": [0.599, 0.681, 0.621], "by_temperature_w_per_m_k": {"100 K": 0.388, "150 K": 0.49, "200 K": 0.556, "250 K": 0.601, "300 K": 0.634, "400 K": 0.675, "500 K": 0.698, "600 K": 0.713}}, "dielectric_response": {"method": "Perturbation theory in r²SCAN+rVV10 by our DFT code, on a shifted 2×2×2 mesh, with the ions' part from the harmonic modes at Γ. One soft mode can dominate that part in a cell.", "known_error": "These weren't themselves checked against measurements. In 356 oxide cells both constants were a median 2% above those of a method in VASP, whose static constant erred by about 25% against measured oxides. That one was 1.6 to 1.8 times too high for five of nine films with much La or Zr, and only 0.4 to 0.6 of the four highest measured constants, those of Nb₂O₅, SrTa₂O₆, LaLuO₃ and a bismuth borate.", "electronic_dielectric_constant": 3.63, "static_dielectric_constant": 10.4, "mean_born_charges_e": {"O": -1.92, "Si": 3.2, "W": 4.96, "Zn": 2.18}}, "run_times": ["r²SCAN+rVV10 relaxation, perturbation theory with a field and Allen–Feldman sums in our DFT code (100 atoms): 543 s on 16 vCPUs (AMD EPYC)."]}